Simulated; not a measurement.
{"formula": "In4AsP3", "space_group": "Amm2", "property": "point defect", "of": {"defect": "Se on P's site", "site": ["P", "4d", 0, 0.2493, 0.6208]}, "method": {"name": "HSE06 supercell at one k-point, with the atoms held where r²SCAN+rVV10 left them after a search in PBEsol, and corrected for its size", "program": "VASP 6.6.1, with our DFT code for the band gap and the permittivities, and pydefect 0.10.1 for the correction", "known_error": "Twenty donors' levels were 0.13 eV from measured ones on average, but the eight deeper than 0.1 eV were 0.3 off and the worst 1.2."}, "notes": ["Charges from +3 to −3 were calculated, in a supercell of 48 atoms whose images lie 11.1 Å apart. There, at one mean-value k-point, away from Γ, VASP relaxed 26 defect structures with PBEsol, and then, with r²SCAN+rVV10, the best at each charge that the defect held. A relaxation stops, often at its first step in the second functional, once it is predicted to gain under 4 meV more in the first or 8 meV in the second, and that gain is counted. One that runs out of steps may have up to 50 meV left. The size correction (after Kumagai and Oba) uses a static permittivity of 13.1 to 13.2 by axis. Of two sites it is on the one that is lowest at a charge of +1, by 0.03 eV in PBEsol. Its other charges were started only there, and on another site its levels may differ.", "Only the nearest neighbours are listed, so longer bonds may be left out.", "A shallow level's depth isn't the hybrid's own, since the model takes its mass and permittivity from the study in r²SCAN."], "caution": "Some of these results are doubtful; see the notes after them.", "structure": {"cell": {"a": 4.195, "b": 8.392, "c": 11.87}, "sites": [["In", "2a", 0, 0, 0], ["In", "2a", 0, 0, 0.4955], ["In", "4e", 0.5, 0.2456, 0.2438], ["As", "2b", 0.5, 0, 0.8704], ["P", "2b", 0.5, 0, 0.371], ["P", "4d", 0, 0.2493, 0.6208]], "relaxed_in": "r²SCAN+rVV10", "starting_structure": "a calculated one from the Materials Project"}, "values": {"host_band_gap_eV": 1.1, "stable_charges": [1, 0], "transition_levels": [{"charges": "+1/0", "above_valence_band_eV": 1.1, "below_conduction_band_eV": 0.0, "kind": "shallow donor"}]}, "ground_state": {"method": "r²SCAN+rVV10", "program": "our DFT code", "energy_above_hull_meV_per_atom": 4, "magnetic_order": "none"}, "notes_on_the_results": {"notes": ["VASP then ran HSE06 on two of the defect's structures and on the perfect cell, with the atoms held. Those are the states that were stable in r²SCAN or might become so, and the hybrid hasn't tested any other charge. The valence-band top is the perfect cell's highest level, moved by r²SCAN's step from its k-point to the true top, and the gap of 1.1 eV is HSE06's by our DFT code.", "As the Fermi level rises through the gap, the defect's charge goes from +1 to 0. (+1/0) is shallow: no deeper state of its electron was found, and a hydrogen-like model with a calculated band mass of 0.083 free-electron masses binds it by under 0.01 eV. No negative state was found to be stable in the gap.", "Counting from the valence-band top, the study from r²SCAN+rVV10's energies, in the same gap, has (+1/0) shallow, under 0.01 eV from the conduction-band bottom by a hydrogen-like model.", "At a charge of +1, it has 4 In at 2.70 to 2.73 Å, where P had 4 In at 2.56 Å.", "In HSE06 some of the charge is in a band at a charge of 0, so that state is left out.", "These further numbers aren't settled. A state at a charge of 0 isn't counted, since some of the charge is in a band. If it is counted, then by HSE06's own states, at +1 and 0, (+1/0) lies 0.82 eV inside the conduction band. The energy of so spread an electron depends on the cell. At its one k-point, the perfect crystal's lowest empty level lies 1.21 eV above the conduction-band bottom, and the electron gains up to 0.10 eV by exchange with itself.", "The remaining notes are on the crystal's structure and ground state.", "At its size, the gap in r²SCAN+rVV10 is typically 20 to 40% too narrow, by our tests, and can be under half the real one."]}, "run_times": {"this_property": ["Our DFT code, r²SCAN single point, 2 runs (8 atoms): 9 s (54 k-points) and 14 s (225 k-points) on 4 vCPUs (AMD EPYC).", "Our DFT code, r²SCAN single point with band energies (8 atoms, 120 k-points, bands at 124 k-points): 11 s on 16 vCPUs (AMD EPYC).", "Our DFT code, r²SCAN single point with band energies, 2 runs (8 atoms, bands at 4 k-points): 7 s (96 k-points) and 10 s (120 k-points) on 4 vCPUs (AMD EPYC).", "Our DFT code, HSE06 single point with band energies (8 atoms, 105 k-points, bands at 1 k-point): 61 s on 16 vCPUs (AMD EPYC).", "Our DFT code, r²SCAN DFPT Γ-point phonons, permittivity and Born charges with their ground state (8 atoms, 225 k-points, further k-points of its own for the field's response): 78 s on 16 vCPUs (AMD EPYC).", "pydefect, finite-size charge corrections, 29 runs: 2 to 4 s each on 4 vCPUs (AMD EPYC), summing to 75 s.", "Its runs, timed or not, include those on the perfect crystal, and the semilocal search for the defect's structures."]}}